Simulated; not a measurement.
{"formula": "Ta3Nb3Sb2", "space_group": "Pmm2", "property": "electric field gradients and quadrupole couplings", "method": {"name": "r²SCAN", "program": "dft", "known_error": "In our tests on 74 crystals, 83 quadrupole couplings of various elements lay typically 10% from the measured ones, and within 25% four times in five, though small ones can be far off."}, "notes": ["The gradients are for atoms at rest. Vzz is the tensor's principal value of largest size. A coupling is the size of eQVzz/h, for the isotope's tabulated quadrupole moment Q (Stone, IAEA, INDC(NDS)-0833, 2021). A site's number counts its element's sites in the structure's order.", "Spin–orbit coupling is left out, which can move the gradients at and beside Ta and Sb. In our tests it moved some heavy elements' by next to nothing, and Bi's in Bi₂Se₃ by over half."], "caution": "Some of these results are doubtful; see the notes after them.", "structure": {"cell": {"a": 5.26, "b": 5.288, "c": 5.276}, "sites": [["Ta", "1a", 0, 0, 0], ["Ta", "2h", 0.5, 0.2496, 0.2474], ["Nb", "1a", 0, 0, 0.4986], ["Nb", "2f", 0.2503, 0.5, 0.7502], ["Sb", "1b", 0, 0.5, 0.2497], ["Sb", "1c", 0.5, 0, 0.7478]], "relaxed_in": "r²SCAN", "starting_structure": "a calculated one from the Open Quantum Materials Database"}, "values": {"sites": {"Ta1": {"Vzz_1e21_V_per_m2": -4.68, "asymmetry": 0.32, "isotope": "181Ta", "quadrupole_coupling_size_MHz": 359, "highest_NQR_line_MHz": 76.0}, "Ta2": {"Vzz_1e21_V_per_m2": -7.96, "asymmetry": 0.1, "isotope": "181Ta", "quadrupole_coupling_size_MHz": 610, "highest_NQR_line_MHz": 131}, "Nb1": {"Vzz_1e21_V_per_m2": -0.63, "asymmetry": 0.88, "isotope": "93Nb", "quadrupole_coupling_size_MHz": 4.86, "highest_NQR_line_MHz": 0.758}, "Nb2": {"Vzz_1e21_V_per_m2": 0.85, "asymmetry": 0.28, "isotope": "93Nb", "quadrupole_coupling_size_MHz": 6.55, "highest_NQR_line_MHz": 1.08}, "Sb1": {"Vzz_1e21_V_per_m2": -1.6, "asymmetry": 0.31, "Vzz_axis": "along c", "isotope": "121Sb", "quadrupole_coupling_size_MHz": 20.9, "highest_NQR_line_MHz": 6.17}, "Sb2": {"Vzz_1e21_V_per_m2": 1.58, "asymmetry": 0.26, "Vzz_axis": "along c", "isotope": "121Sb", "quadrupole_coupling_size_MHz": 20.8, "highest_NQR_line_MHz": 6.15}}}, "ground_state": {"method": "r²SCAN", "program": "dft", "energy_above_hull_meV_per_atom": 1, "magnetic_order": "none"}, "notes_on_the_results": {"notes": ["By Löwdin's projections, Sb1's p orbital along the axis of Vzz holds 1.17 electrons, and the two across it 1.16 each on average; Sb2's p orbital along the axis of Vzz holds 1.16 electrons, and the two across it 1.17 each on average. These counts move charge from anions to cations, so they compare only between sites with like neighbours, and to about 0.03 electron. In our tests an imbalance of under 0.2 electron followed the gradient poorly.", "At Ta1, Ta2, Nb1 and Nb2, a coarser mesh of k-points may change the gradient by up to a quarter, or by 0.04 × 10²¹ V/m² where it is small.", "Where the asymmetry is near 1, Vzz's sign and axis say little."]}, "run_times": {"this_property": ["r²SCAN single point with electric field gradients, 2 runs (8 atoms): 20 s (1,296 k-points) and 37 s (2,662 k-points) on 16 vCPUs (AMD EPYC).", "r²SCAN single point (8 atoms, 588 k-points): 40 s on 4 vCPUs (AMD EPYC).", "Together these used 18 vCPU-minutes."]}}